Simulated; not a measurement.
{"formula": "Bi2Se2S", "space_group": "Pnma", "property": "point defect", "of": {"defect": "S on Se's site", "site": ["Se", "4c", 0.2217, 0.25, 0.2994]}, "method": {"name": "r²SCAN+rVV10 supercell at one k-point, searched from several starting structures in PBEsol, corrected for its size, and set against HSE06's band edges", "program": "VASP 6.6.1, with our DFT code for the band edges and the permittivity, and pydefect 0.10.1 for the correction"}, "notes": ["Charges from +2 to −2 were calculated, in a supercell of 60 atoms whose images lie 11.4 Å apart. There, at one mean-value k-point, away from Γ, VASP relaxed 17 defect structures with PBEsol, and then, with r²SCAN+rVV10, the best at each charge that the defect held. A relaxation stops, often at its first step in the second functional, once it is predicted to gain under 4 meV more in the first or 8 meV in the second, and that gain is counted. One that runs out of steps may have up to 50 meV left. The size correction (after Kumagai and Oba) uses a static permittivity of 21 to 110 by axis. Of two sites it is on the one that is lowest at a charge of 0, by 0.01 eV in PBEsol. Its other charges were started only there, and on another site its levels may differ.", "An electron that might trap itself beside it wasn't sought. Only the nearest neighbours are listed, so longer bonds may be left out.", "The remaining notes are on the crystal's structure and ground state.", "Without spin–orbit coupling, the gap in r²SCAN+rVV10 of a compound of Pb, Bi or Po can be far wider than the real one, as it is in PbTe and Bi₂Te₃.", "With spin–orbit coupling a gap in r²SCAN+rVV10 is usually too narrow, so it needn't be nearer the real one than the gap without."], "caution": "Some of these results are doubtful; see the notes after them.", "structure": {"cell": {"a": 11.651, "b": 4.084, "c": 11.366}, "sites": [["Bi", "4c", 0.0131, 0.25, 0.1656], ["Bi", "4c", 0.3387, 0.25, 0.9627], ["Se", "4c", 0.0526, 0.25, 0.6337], ["Se", "4c", 0.2217, 0.25, 0.2994], ["S", "4c", 0.3815, 0.25, 0.5546]], "relaxed_in": "r²SCAN+rVV10", "starting_structure": "a calculated one from the Materials Project"}, "values": {"host_band_gap_eV": 1.54, "stable_charges": [2, 0], "further_charges_may_be_stable": true, "transition_levels": [{"charges": "+2/0", "above_valence_band_eV": 0.24, "below_conduction_band_eV": 1.29}], "formation_energy_with_fermi_level_at_valence_band_top_eV": {"+2": -0.46, "0": 0.03}, "formation_energy_with_fermi_level_in_mid_gap_eV": 0.03, "growth_for_these_energies": {"favours_the_defect": "most", "chemical_potentials_from_elements_at_0_K_eV": {"S": -0.03, "Se": 0.0}, "in_equilibrium_with": ["the phases into which the crystal would decompose, in its place", "solid Bi₂S₃ from the Materials Project", "solid Bi₂Se₃ from the Materials Project"]}}, "ground_state": {"method": "r²SCAN+rVV10", "program": "our DFT code", "energy_above_hull_meV_per_atom": 9, "magnetic_order": "none"}, "notes_on_the_results": {"notes": ["Aligned by the mean electrostatic potential, HSE06's valence-band top lies 0.21 eV below r²SCAN+rVV10's, and its conduction-band bottom 0.07 eV above r²SCAN+rVV10's, whose gap is 1.26 eV with the supercell's settings. These values leave out spin–orbit coupling, which narrows the ground state's gap by 0.47 eV. Unless it is said below, a deep level stays put while those edges move, so its depth changes by that edge's shift.", "The level (+2/0) is where those two charges cross, but the charge +1 may be stable between them, since its electron might trap itself in so polar a crystal, and no distortion that would trap it was calculated. The charge of 0 may not be stable at all, since the state at a charge of +1 may lie lower.", "At a charge of 0, it has 4 Bi at 2.73 to 3.54 Å and 1 S at 3.43 Å, where Se had 4 Bi at 2.85 to 3.42 Å and 1 S at 3.45 Å. At a charge of +2, it has 4 Bi at 2.70 to 3.41 Å and 1 S at 3.63 Å, where Se had 4 Bi at 2.85 to 3.42 Å and 1 S at 3.45 Å, and 2 S atoms have moved 0.7 to 0.8 Å off their sites, and two S have formed a bond of 2.10 Å.", "These energies put the crystal 8 meV per atom above its competing phases of other formulas, which is within the functional's error, so it is taken as level with them, which narrows the chemical potentials' range or fixes them.", "These further numbers aren't settled. With a calculated band mass of 0.57 free-electron masses, a hydrogen-like model would bind the electron at a charge of +1 by under 0.01 eV.", "With the Fermi level less than 0.23 eV above the valence-band top its energy is below zero, so it would form until it had pushed the Fermi level back.", "The remaining notes are on the crystal's structure and ground state.", "The crystal lies 9 meV per atom above another structure of this formula, one built by analogy with a form of Bi₂Te₂S, in space group R-3m.", "The ground state's band edges weren't searched for again with spin–orbit coupling, so its gap with that may be too wide."], "on_the_method": {"known_error": "This sort of defect wasn't checked systematically, but donors' levels deeper than 0.1 eV were 0.4 eV from measured ones on average, and anion vacancies' 0.6 eV; formation energies were 0.5 eV off for Schottky and Frenkel pairs, nearly all in halides, and a like calculation of neutral oxygen vacancies was 0.8 eV off."}}, "run_times": {"this_property": ["Our DFT code, r²SCAN single point, 2 runs (20 atoms): 18 s (20 k-points) and 24 s (84 k-points) on 4 vCPUs.", "Our DFT code, r²SCAN single point with band energies, 3 runs (20 atoms, 20 k-points): from 26 s (bands at 24 k-points) to 33 s (bands at 18 k-points) on 4 vCPUs (Intel Xeon), summing to 91 s.", "Our DFT code, HSE06 single point with band energies (20 atoms, 32 k-points, bands at 4 k-points): 3.4 min on 32 vCPUs (AMD EPYC).", "Our DFT code, r²SCAN single point with band energies (20 atoms, 63 k-points, bands at 4 k-points): 36 s on 4 vCPUs (AMD EPYC).", "Our DFT code, r²SCAN DFPT Γ-point phonons, permittivity and Born charges with their ground state (20 atoms, 40 k-points, further k-points of its own for the field's response): 3.8 min on 16 vCPUs (AMD EPYC).", "pydefect, finite-size charge corrections, 14 runs: 3 to 4 s each on 4 vCPUs (AMD EPYC), summing to 47 s.", "Its runs, timed or not, include those on the perfect crystal, and any on an element, but not those behind its hull of competing phases."]}}